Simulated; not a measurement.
{"formula": "Mo4Rh5Zn", "space_group": "P4/mmm", "property": "electric field gradients and quadrupole couplings", "method": {"name": "r²SCAN", "program": "dft", "known_error": "In our tests on 74 crystals, 83 quadrupole couplings of various elements lay typically 10% from the measured ones, and within 25% four times in five, though small ones can be far off."}, "notes": ["The gradients are for atoms at rest. Vzz is the tensor's principal value of largest size. A coupling is the size of eQVzz/h, for the isotope's tabulated quadrupole moment Q (Stone, IAEA, INDC(NDS)-0833, 2021). A site's number counts its element's sites in the structure's order."], "caution": "Some of these results are doubtful; see the notes after them.", "values": {"sites": {"Mo1": {"Vzz_1e21_V_per_m2": 1.85, "asymmetry": 0.0, "isotope": "95Mo", "quadrupole_coupling_size_MHz": 0.985, "highest_NQR_line_MHz": 0.296}, "Mo2": {"Vzz_1e21_V_per_m2": 1.35, "asymmetry": 0.0, "isotope": "95Mo", "quadrupole_coupling_size_MHz": 0.718, "highest_NQR_line_MHz": 0.215}, "Rh1": {"Vzz_1e21_V_per_m2": null}, "Rh2": {"Vzz_1e21_V_per_m2": 0.51, "asymmetry": 0.0}, "Rh3": {"Vzz_1e21_V_per_m2": 5.04, "asymmetry": 0.0}, "Zn": {"Vzz_1e21_V_per_m2": 0.01}}}, "structure": {"cell": {"a": 2.754, "c": 18.804}, "sites": [["Mo", "2g", 0, 0, 0.1029], ["Mo", "2g", 0, 0, 0.3085], ["Rh", "1c", 0.5, 0.5, 0], ["Rh", "2h", 0.5, 0.5, 0.2048], ["Rh", "2h", 0.5, 0.5, 0.4057], ["Zn", "1b", 0, 0, 0.5]], "relaxed_in": "r²SCAN", "starting_structure": "a calculated one from the Alexandria database"}, "ground_state": {"method": "r²SCAN", "program": "dft", "energy_above_hull_meV_per_atom": 8, "magnetic_order": "none"}, "notes_on_the_results": {"notes": ["In 10²¹ V/m², Vzz comes out as −0.16 (asymmetry 0.00) at Rh1. That isn't given as a value, since it changes much with the k-points.", "At Zn, a coarser mesh of k-points changes the gradient by 335%.", "At Mo1, Mo2, Rh2 and Rh3, a coarser mesh of k-points may change the gradient by up to a quarter, or by 0.04 × 10²¹ V/m² where it is small.", "At Zn the asymmetry comes out as 0.00, with Vzz along c, and 67Zn's coupling and highest NQR line as 0.017 and 0.005 MHz. Only Vzz is given as a value, and it shows only that the gradient is near zero, since in a metal so small a one may be mostly the k-mesh's noise."]}, "run_times": {"this_property": ["r²SCAN single point with electric field gradients (10 atoms, 2,646 k-points): 31 s on 16 vCPUs (AMD EPYC).", "r²SCAN single point with electric field gradients (10 atoms, 1,296 k-points): 47 s on 4 vCPUs (AMD EPYC).", "Together these used 11 vCPU-minutes."]}}